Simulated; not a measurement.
{"formula": "Ba2NiUO6", "space_group": "Fm-3m", "property": "orbital make-up of the electronic states", "method": {"name": "r²SCAN+U (U = 2.4 eV on Ni and 1 eV on uranium), with Löwdin's projections of the states", "program": "dft", "known_error": "We haven't tested it with a U on an f shell, and without a U another choice of orbitals often changes a share by 10 to 60% of itself, and typically moves a centre by 0.1 eV, or by 0.3 for an early metal's d and 0.7 for a metal's p."}, "notes": ["The DFT code projects the states on free atoms' orbitals, made orthogonal by Löwdin's method, and our own script averages over energy, so counts and shares are approximate.", "A shell's centre is the mean energy of the middle 80% of its filled states, over all its element's atoms, and its marks are the means around their 10% and 90% points. Its count includes its share of the bonds, so a formally empty shell has one too.", "What a shell has below the lowest energy that is counted, as in the 2s bands of N, O and F, is left out, so its count can be short.", "Energies are from the valence-band top, and states are counted down to −12 eV, or −17 for Ba 5p. A shell may have gaps between its marks, so its centre is a mean and needn't be a level. Weight in a distant band can pull a mark far out, and the centre too.", "The U lowers the filled states of the shell that it acts on and raises the empty ones, so these figures depend on its size.", "In reality the 5f states of U are much changed by spin–orbit coupling and by correlation, which are left out, so their figures are only a rough guide.", "The shares of the highest filled and the lowest empty state are means over any states that are degenerate with them. Those within 0.3 eV can differ, since a flatter band nearby can outweigh that state.", "The rest of the states lies in shells that aren't named, such as most elements' outer s, or in no orbital, as between the atoms. Most metals' empty p shells aren't projected on, so their neighbours' counts and shares take in part of that weight.", "The empty d shell of Ba is projected on for the shares, and not for the counts.", "The d shells of Ba and U are wide enough to take in part of the neighbours' states, so their weight in the filled states can be too high.", "These states are calculated without spin–orbit coupling, which would split Ba 5p.", "The remaining notes are on the crystal's structure and ground state.", "In our tests on oxides of divalent Mn or Ni, the gap in r²SCAN with a U was mostly too narrow, by up to 1.8 eV.", "With spin–orbit coupling a gap in r²SCAN+U is usually too narrow, so it needn't be nearer the real one than the gap without.", "r²SCAN+U can choose the wrong magnetic order, or give one to a crystal that really has none."], "caution": "The crystal's structure or ground state is in some doubt; see the notes after the results.", "structure": {"cell": {"a": 8.353}, "sites": [["Ba", "8c", 0.25, 0.25, 0.25], ["Ni", "4a", 0, 0, 0], ["U", "4b", 0.5, 0.5, 0.5], ["O", "24e", 0.2508, 0, 0]], "relaxed_in": "r²SCAN+U (U = 2.4 eV on Ni and 1 eV on uranium)", "starting_structure": "a calculated one from the Materials Project"}, "values": {"filled_shells": {"Ba 5p": {"electrons_per_atom": 5.9, "centre_eV": -11.28, "lower_mark_eV": -11.5, "upper_mark_eV": -10.3}, "Ni 3d": {"electrons_per_atom": 8.2, "centre_eV": -2.79, "lower_mark_eV": -5.0, "upper_mark_eV": -1.0}, "U 6d": {"electrons_per_atom": 1.9, "centre_eV": -3.57, "lower_mark_eV": -7.6, "upper_mark_eV": -2.4}, "U 5f": {"electrons_per_atom": 2.5, "centre_eV": -2.31, "lower_mark_eV": -3.5, "upper_mark_eV": -0.9}, "O 2p": {"electrons_per_atom": 4.9, "centre_eV": -2.42, "lower_mark_eV": -4.3, "upper_mark_eV": -0.9}}, "shares_within_0.3_eV_of_the_valence_band_top_percent": {"O 2p": 65, "U 5f": 14, "Ni 3d": 13, "the rest": 7}, "shares_within_0.3_eV_of_the_conduction_band_bottom_percent": {"U 5f": 98, "Ba 5d": 1, "the rest": 1}, "shares_of_the_highest_filled_state_percent": {"O 2p": 64, "U 5f": 15, "Ni 3d": 13, "the rest": 7}, "shares_of_the_lowest_empty_state_percent": {"U 5f": 98, "Ba 5d": 1, "the rest": 1}, "other_spins_edge_below_the_valence_band_top_eV": 0.64, "other_spins_edge_above_the_conduction_band_bottom_eV": 0.16, "top_and_bottom_have_opposite_spins": false}, "ground_state": {"method": "r²SCAN+U", "program": "dft", "energy_above_hull_meV_per_atom": 0, "magnetic_order": "ferromagnetic", "kind_of_order_is_decided_in_this_method": false}, "notes_on_the_results": {"notes": ["The highest energy at which Ba 5p holds most of the states is −11.01 eV, and the next band begins 5.45 eV above that.", "The remaining notes are on the crystal's structure and ground state.", "The magnetic order is undecided, since the lowest states are too close to rank with confidence."]}, "run_times": {"this_property": ["r²SCAN+U single point with density of states, 2 runs (10 atoms, 5×5×5 k-mesh, 12×12×12 k-mesh for the density of states, spin-polarised): 14 to 15 s each on 16 vCPUs (AMD EPYC).", "Of these, the runs added for the analysis of the shells (methods run: r²SCAN+U) used 4.0 vCPU-minutes.", "Of these, the runs added for the analysis of the band edges (methods run: r²SCAN+U) used 3.7 vCPU-minutes.", "A calculation may also rest on runs that weren't added for it."]}}